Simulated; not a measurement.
{"formula": "MoRh7", "space_group": "Fm-3m", "property": "optical response and colour of a metal", "method": {"name": "r²SCAN", "program": "dft", "known_error": "In our tests on 21 metals, its reflectance near 633 nm missed the measured one by 4 percentage points in the median, but by 19 to 28 in copper, TiN and AuAl₂, and in an earlier test by 38 in VN."}, "notes": ["The spectrum is that of independent particles, without local fields or spin–orbit coupling. The free electrons' damping isn't calculated, but taken as 0.1 eV. The transitions between bands are smeared by 0.1 eV, and their lifetimes, which would smooth peaks and dips, are left out.", "A reflectance is a flat surface's at normal incidence, and the colour is that of its mirror reflection in daylight. They and ε are means over polarisations. The film is free-standing and has that mean ε, and the sunlight is AM1.5G. The sphere is far smaller than the wavelength, and a value for a range is a mean over photon energy.", "The lowest plasmon is taken as the first energy at which ε₁ rises through zero with an ε₂ under 2, or under 5 if that zero is sharp. The strongest peak of energy loss can lie far higher. Over 8 eV ε₁ often grazes zero, so the plasmon can be many eV wide, and another zero could have counted. Its energy hasn't been tested against measurement."], "values": {"unscreened_plasma_energy_of_free_electrons_eV": 6.84, "lowest_plasmon_eV": 9.38, "interband_onset_eV": null, "reflectance_percent": {"450 nm": 76, "550 nm": 77, "633 nm": 78, "650 nm": 78}, "permittivity_at_633_nm": {"ε1": -30, "ε2": 40}, "interband_ε2": {"0.5 eV": 137, "0.75 eV": 126, "1 eV": 118, "1.25 eV": 91, "1.5 eV": 56, "2 eV": 39, "3 eV": 19, "5 eV": 4.9}, "plasmonic_quality_−ε1/ε2_at_633_nm": 0.75, "colour_CIELAB": {"L*": 90, "a*": 0, "b*": 1, "C*": 1}, "sunlight_absorbed_by_an_opaque_piece_percent": 20, "daylight_through_a_10_nm_film_percent": 8, "absorption_of_a_small_sphere_in_water_um2_per_um3": {"400 to 700 nm": 6.5, "700 to 1350 nm": 1.5}, "mean_interband_ε2_from_800_to_2500_nm": 105}, "structure": {"cell": {"a": 7.631}, "sites": [["Mo", "4a", 0, 0, 0], ["Rh", "4b", 0.5, 0.5, 0.5], ["Rh", "24d", 0, 0.25, 0.25]], "relaxed_in": "r²SCAN", "starting_structure": "a calculated one from the Alexandria database"}, "ground_state": {"method": "r²SCAN", "program": "dft", "energy_above_hull_meV_per_atom": 56, "magnetic_order": "none"}, "notes_on_the_results": {"notes": ["With the transitions between bands, the lowest plasmon lies at 9.38 eV, where the mean ε₁ rises through zero and ε₂, with the free electrons' part, is 1.2.", "The mean ε₂ of the transitions between bands is already over 1 at 0.3 eV, the lowest energy that is looked at, so no onset is given. A clear window, in which it stays under 1 just above the plasmon, is looked for only where the plasmon lies under 5 eV.", "The absorption of a small sphere of it in water has no strong, clear peak between 0.5 and 5 eV, but rises to 52 μm² per μm³ by 5 eV. The sphere's plasmon needs ε₁ near −3.5 and a small ε₂."]}, "run_times": {"this_property": ["r²SCAN single point with independent-particle optics (8 atoms, 8×8×8 k-mesh, 146 bands, k·p interpolation between the k-points): 61 s on 4 vCPUs (AMD EPYC)."]}}